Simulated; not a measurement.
{"material": "amorphous Si₀.₆Zr₀.₄O₁.₂₂N₀.₅₂ on 4H-SiC", "family": "amorphous insulators on GaN and silicon carbide", "design": {"channel": "4H-SiC", "host": "Si", "guest": "Zr", "share": 0.4, "nitrogen": 0.3}, "what": "one cell of amorphous Si₀.₆Zr₀.₄O₁.₂₂N₀.₅₂", "formula": "Zr17N22O51Si25", "method": "Quenched from the melt with the learned potential PET-MAD, which also gave the vibrations, and relaxed with its cell in r²SCAN (our DFT code). The gap with vibrations is from one snapshot, so its difference from the gap at rest is noisy. A gap is at Γ. It passes over one filled level for every 20 anions, and up to as many empty ones that are spread over fewer than ten atoms. The optical permittivity is from r²SCAN in VASP.", "check_against_measurements": {"summary": "Barriers for holes were compared with 18 photoemission values from three groups, mostly of simple oxides on GaN. A change of insulator within one group's values was 0.63 eV off, against 1.03 eV for predicting no change, but among the metal oxides alone it was hardly better than predicting no change. Barriers for electrons failed the same check (1.6 eV off, no better than no change), and oxynitrides, the interface's own dipole and the other properties are unchecked.", "properties": {"barrier for holes": {"bar": "missed, with an error in a change of 0.63 eV, where 0.5 was allowed and predicting no change gives 1.03", "least_change_taken_as_resolved": "0.65 eV"}}, "failed": {"barrier for electrons": "an error in a change of 1.63 eV, against a bar of 0.50 and 1.60 for predicting no change"}}, "caveats": ["The hybrid's gaps of these glasses can miss those of real films by about 2 eV either way. Silica's is 9.9 eV against a measured 8.9 (Afanas'ev and Stesmans, 2000), and MgO's barriers on GaN are 2.3 eV for holes and 0.1 for electrons, against a measured 1.2 and 2.8 (Supardan and colleagues, 2019)."], "caution": "Some of these results are doubtful; see the notes after them.", "quench_ps": 14.4, "partly_crystallised": false, "density_g_cm3": 3.623, "optical_permittivity_zz": 3.52, "gap_ev": {"r2scan": 3.309, "hse06": 4.201, "dielectric_dependent_pbe0": 5.25, "dielectric_dependent_pbe0_with_vibrations": 5.278}, "cations": {"Si": {"anions_around": 4.0, "median_bond_angstrom": 1.649}, "Zr": {"anions_around": 5.765, "median_bond_angstrom": 2.156}}, "largest_force_left_ev_angstrom": 0.038, "structure_from_learned_potential": {"lattice_angstrom": [[11.636, 0.0, 0.0], [0.0, 11.636, 0.0], [0.0, 0.0, 11.636]], "sites_fractional": [["Si", 0.781, 0.5229, 0.8013], ["O", 0.201, 0.1765, 0.9354], ["O", 0.8749, 0.4161, 0.1512], ["O", 0.692, 0.9636, 0.4679], ["N", 0.441, 0.4848, 0.4267], ["O", 0.3337, 0.811, 0.0643], ["Si", 0.7564, 0.6715, 0.1606], ["Si", 0.3365, 0.1532, 0.9481], ["N", 0.031, 0.5581, 0.5786], ["Zr", 0.9127, 0.9055, 0.7311], ["N", 0.278, 0.4773, 0.9467], ["O", 0.4495, 0.988, 0.5025], ["Zr", 0.0768, 0.2849, 0.4355], ["Zr", 0.3409, 0.5534, 0.7902], ["O", 0.2287, 0.7988, 0.8588], ["O", 0.6734, 0.5943, 0.7537], ["O", 0.944, 0.8314, 0.9178], ["Zr", 0.3999, 0.8298, 0.8965], ["O", 0.8564, 0.4647, 0.7005], ["O", 0.2367, 0.5814, 0.4658], ["Si", 0.5732, 0.4983, 0.1661], ["Si", 0.9072, 0.473, 0.5712], ["N", 0.7962, 0.504, 0.4791], ["O", 0.4335, 0.7403, 0.3794], ["Si", 0.3973, 0.3981, 0.9779], ["Si", 0.1333, 0.4912, 0.9276], ["O", 0.8118, 0.6354, 0.2847], ["N", 0.731, 0.2525, 0.4341], ["O", 0.007, 0.9039, 0.5468], ["N", 0.9232, 0.0168, 0.1578], ["O", 0.6806, 0.7904, 0.1648], ["N", 0.7406, 0.1557, 0.2144], ["O", 0.1104, 0.0275, 0.2869], ["O", 0.2307, 0.3598, 0.4567], ["Si", 0.1173, 0.8226, 0.5092], ["Zr", 0.6216, 0.7573, 0.7573], ["O", 0.4894, 0.4465, 0.0697], ["N", 0.3713, 0.1691, 0.6022], ["O", 0.9825, 0.7414, 0.7218], ["Si", 0.2338, 0.9931, 0.3377], ["Si", 0.9811, 0.082, 0.2749], ["O", 0.8654, 0.6169, 0.8641], ["Zr", 0.006, 0.8686, 0.0905], ["N", 0.9822, 0.2285, 0.2942], ["N", 0.3464, 0.4573, 0.6419], ["N", 0.3146, 0.9416, 0.2296], ["Zr", 0.6239, 0.4027, 0.4546], ["Si", 0.6667, 0.8637, 0.0418], ["O", 0.1463, 0.9548, 0.0461], ["O", 0.8041, 0.2321, 0.7729], ["Si", 0.4833, 0.6072, 0.3656], ["Si", 0.2726, 0.9356, 0.0907], ["Zr", 0.201, 0.1084, 0.651], ["Zr", 0.3791, 0.837, 0.5332], ["O", 0.7598, 0.4315, 0.9025], ["Si", 0.8564, 0.7273, 0.9437], ["N", 0.085, 0.1285, 0.5231], ["O", 0.9111, 0.0332, 0.3891], ["Zr", 0.8143, 0.3002, 0.2788], ["Si", 0.6981, 0.8491, 0.5447], ["Si", 0.8075, 0.0885, 0.1018], ["O", 0.2927, 0.1114, 0.3873], ["Si", 0.0765, 0.6488, 0.6883], ["O", 0.1158, 0.9655, 0.7331], ["O", 0.9527, 0.3453, 0.5348], ["O", 0.5296, 0.8566, 0.0359], ["O", 0.5392, 0.9125, 0.8172], ["N", 0.1806, 0.7529, 0.6309], ["O", 0.6187, 0.6036, 0.4072], ["N", 0.4504, 0.6895, 0.8111], ["N", 0.3339, 0.9211, 0.6962], ["O", 0.4934, 0.6044, 0.2243], ["N", 0.0551, 0.3689, 0.9088], ["N", 0.8735, 0.7016, 0.0842], ["O", 0.3516, 0.0251, 0.0046], ["O", 0.6759, 0.5724, 0.1065], ["Zr", 0.0066, 0.6077, 0.1838], ["N", 0.0771, 0.7544, 0.192], ["O", 0.8382, 0.0123, 0.8416], ["Zr", 0.4626, 0.8395, 0.2106], ["Zr", 0.446, 0.3177, 0.6907], ["O", 0.4101, 0.1519, 0.8261], ["O", 0.5097, 0.1823, 0.4008], ["O", 0.631, 0.4126, 0.2604], ["Zr", 0.8868, 0.3643, 0.9931], ["O", 0.0056, 0.1561, 0.8309], ["O", 0.563, 0.8022, 0.5844], ["O", 0.4533, 0.4095, 0.8465], ["O", 0.5539, 0.9641, 0.264], ["O", 0.0669, 0.7239, 0.4276], ["N", 0.2281, 0.8994, 0.4535], ["O", 0.8761, 0.0628, 0.6152], ["O", 0.7232, 0.9872, 0.0465], ["Si", 0.1081, 0.2456, 0.8553], ["Si", 0.2066, 0.858, 0.7371], ["O", 0.3852, 0.2639, 0.0169], ["N", 0.758, 0.8438, 0.6769], ["Zr", 0.4768, 0.0347, 0.7075], ["N", 0.5991, 0.3401, 0.6168], ["Si", 0.0974, 0.5886, 0.4481], ["O", 0.0663, 0.5545, 0.0299], ["Si", 0.9686, 0.0393, 0.5151], ["Si", 0.8679, 0.1445, 0.8599], ["Zr", 0.6493, 0.0857, 0.3534], ["Si", 0.7575, 0.6269, 0.4164], ["N", 0.8443, 0.1898, 0.9989], ["O", 0.1425, 0.5737, 0.7965], ["O", 0.0494, 0.5145, 0.3416], ["O", 0.6196, 0.0987, 0.6526], ["Si", 0.3144, 0.4659, 0.4968], ["O", 0.1797, 0.2536, 0.7342], ["O", 0.7192, 0.7826, 0.9332], ["Zr", 0.7382, 0.2101, 0.6173], ["Si", 0.4056, 0.1226, 0.468], ["O", 0.7674, 0.7535, 0.4681]]}, "structure_after_r2scan": {"lattice_angstrom": [[11.688, -0.118, -0.193], [-0.118, 11.275, 0.218], [-0.193, 0.218, 11.753]], "sites_fractional": [["Si", 0.7766, 0.5232, 0.8043], ["O", 0.2161, 0.1789, 0.9204], ["O", 0.8783, 0.4254, 0.147], ["O", 0.6901, 0.9719, 0.4746], ["N", 0.4326, 0.4746, 0.4214], ["O", 0.327, 0.8074, 0.068], ["Si", 0.7632, 0.6784, 0.1685], ["Si", 0.3489, 0.152, 0.9392], ["N", 0.0306, 0.5544, 0.5814], ["Zr", 0.9129, 0.9079, 0.7371], ["N", 0.28, 0.4707, 0.9454], ["O", 0.4513, 0.9935, 0.499], ["Zr", 0.0604, 0.2986, 0.4365], ["Zr", 0.3377, 0.5505, 0.786], ["O", 0.2283, 0.806, 0.8576], ["O", 0.6639, 0.5898, 0.7584], ["O", 0.9439, 0.836, 0.9228], ["Zr", 0.3981, 0.8282, 0.903], ["O", 0.8584, 0.4787, 0.7077], ["O", 0.2354, 0.5795, 0.4695], ["Si", 0.572, 0.5083, 0.1667], ["Si", 0.9025, 0.4704, 0.5795], ["N", 0.7937, 0.5016, 0.485], ["O", 0.4299, 0.7384, 0.3823], ["Si", 0.4025, 0.3974, 0.978], ["Si", 0.1365, 0.482, 0.9252], ["O", 0.8076, 0.6382, 0.2952], ["N", 0.7326, 0.2499, 0.4282], ["O", 0.0076, 0.897, 0.5408], ["N", 0.9157, 0.0164, 0.1579], ["O", 0.7009, 0.8055, 0.169], ["N", 0.7368, 0.1603, 0.2091], ["O", 0.1055, 0.0275, 0.2829], ["O", 0.2235, 0.3511, 0.4692], ["Si", 0.1182, 0.8217, 0.5046], ["Zr", 0.6177, 0.7579, 0.7658], ["O", 0.4883, 0.4563, 0.0702], ["N", 0.3824, 0.1788, 0.5978], ["O", 0.9853, 0.7396, 0.7293], ["Si", 0.2329, 0.998, 0.3324], ["Si", 0.9757, 0.0834, 0.2738], ["O", 0.8566, 0.62, 0.8734], ["Zr", 0.0078, 0.8715, 0.0952], ["N", 0.9755, 0.2339, 0.2938], ["N", 0.3548, 0.4559, 0.6415], ["N", 0.3104, 0.9471, 0.2259], ["Zr", 0.6189, 0.3926, 0.4511], ["Si", 0.6633, 0.8669, 0.0444], ["O", 0.1435, 0.9631, 0.042], ["O", 0.8224, 0.2378, 0.7657], ["Si", 0.4789, 0.6038, 0.3669], ["Si", 0.2692, 0.9364, 0.0874], ["Zr", 0.2064, 0.1142, 0.6316], ["Zr", 0.3784, 0.837, 0.5364], ["O", 0.7597, 0.4218, 0.9017], ["Si", 0.8535, 0.7303, 0.9522], ["N", 0.0818, 0.1299, 0.5097], ["O", 0.9058, 0.0273, 0.3848], ["Zr", 0.8074, 0.3071, 0.2733], ["Si", 0.6955, 0.851, 0.5516], ["Si", 0.8011, 0.0926, 0.0998], ["O", 0.2944, 0.1185, 0.3843], ["Si", 0.075, 0.6479, 0.6899], ["O", 0.1201, 0.9723, 0.7198], ["O", 0.9387, 0.3351, 0.5506], ["O", 0.528, 0.8394, 0.0445], ["O", 0.538, 0.9136, 0.8267], ["N", 0.1796, 0.7519, 0.6309], ["O", 0.6136, 0.5977, 0.4113], ["N", 0.4456, 0.691, 0.8105], ["N", 0.3358, 0.9255, 0.6892], ["O", 0.4933, 0.6122, 0.2264], ["N", 0.0565, 0.3583, 0.9007], ["N", 0.8801, 0.6982, 0.0912], ["O", 0.356, 0.0181, 0.9968], ["O", 0.6738, 0.5863, 0.109], ["Zr", 0.0154, 0.5944, 0.1798], ["N", 0.0889, 0.7453, 0.1853], ["O", 0.8254, 0.0109, 0.8377], ["Zr", 0.453, 0.8353, 0.2138], ["Zr", 0.463, 0.321, 0.6953], ["O", 0.4229, 0.1559, 0.8218], ["O", 0.5119, 0.197, 0.3968], ["O", 0.631, 0.4158, 0.2583], ["Zr", 0.8965, 0.3697, 0.9915], ["O", 0.0081, 0.1333, 0.8464], ["O", 0.5603, 0.8055, 0.5912], ["O", 0.4566, 0.4139, 0.849], ["O", 0.55, 0.9621, 0.2636], ["O", 0.0665, 0.7218, 0.4223], ["N", 0.2296, 0.9002, 0.4496], ["O", 0.8829, 0.0578, 0.6111], ["O", 0.7067, 0.0009, 0.0394], ["Si", 0.1077, 0.2341, 0.8471], ["Si", 0.2091, 0.8623, 0.7319], ["O", 0.4004, 0.2571, 0.0166], ["N", 0.7582, 0.8406, 0.6829], ["Zr", 0.4843, 0.0366, 0.7056], ["N", 0.6111, 0.3367, 0.6149], ["Si", 0.0963, 0.5843, 0.453], ["O", 0.0658, 0.5375, 0.0266], ["Si", 0.9682, 0.0343, 0.5088], ["Si", 0.8692, 0.1427, 0.8618], ["Zr", 0.645, 0.0882, 0.35], ["Si", 0.7519, 0.6277, 0.4225], ["N", 0.8456, 0.1934, 0.9956], ["O", 0.1441, 0.5703, 0.7976], ["O", 0.0469, 0.5005, 0.3522], ["O", 0.6331, 0.0913, 0.6593], ["Si", 0.3131, 0.4596, 0.4992], ["O", 0.1625, 0.2466, 0.7206], ["O", 0.7183, 0.7859, 0.941], ["Zr", 0.7525, 0.2049, 0.6135], ["Si", 0.4091, 0.1327, 0.4648], ["O", 0.758, 0.7571, 0.4728]]}, "notes_on_the_results": {"known_limit": "Against 12 measured cases on GaN and SiC, ten of this method's conduction edges were within about 0.8 eV, as often high as low. MgO's was about 3 eV too low, and that of an oxide of Al and Ti 1.5 eV too high. So a change in the barrier for electrons between insulators was no better than predicting none. "}, "run_times": ["r²SCAN and HSE06 on the channel's crystal in our DFT code (8 atoms): 8 s on 16 vCPUs (Intel Xeon).", "melt, quench and vibrations of the glass with PET-MAD, 6 runs (115 atoms): 2,678 to 3,221 s each on 4 vCPUs (AMD EPYC).", "r²SCAN relaxation of the glass in our DFT code, 6 runs (115 atoms): 115 to 345 s each on 16 vCPUs (AMD EPYC).", "levels of the glass in our DFT code, once with HSE06 and twice with dielectric-dependent PBE0, 6 runs (115 atoms): 220 to 554 s each on 16 vCPUs (AMD EPYC, Intel Xeon).", "melt and quench of the insulator on the channel with PET-MAD, 10 runs (288 atoms): 676 to 1,697 s each on 16 vCPUs (AMD EPYC, Intel Xeon).", "r²SCAN relaxation of the stack in our DFT code, 10 runs (384 atoms): 185 to 578 s each on 16 vCPUs (AMD EPYC, Intel Xeon)."]}